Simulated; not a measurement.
{"formula": "PdCu2Au9", "space_group": "P4/mmm", "property": "orbital make-up of the electronic states", "method": {"name": "r²SCAN, with Löwdin's projections of the states", "program": "our DFT code", "known_error": "In our tests on 61 crystals, our DFT code and VASP agreed within 0.05 eV on a centre and 1 point on a share nine times in ten, but another choice of orbitals often changes a share by 10 to 60% of itself, and typically moves a centre by 0.1 eV, or by 0.3 for an early metal's d and 0.7 for a metal's p."}, "notes": ["Our DFT code projects the states on free atoms' orbitals, made orthogonal by Löwdin's method, and our own script averages over energy, so counts and shares are approximate.", "A shell's centre is the mean energy of the middle 80% of its filled states, over all its element's atoms, and its marks are the means around their 10% and 90% points. Its count includes its share of the bonds, so a formally empty shell has one too.", "Energies are from the Fermi level, and states are counted down to −12 eV. A shell may have gaps between its marks, so its centre is a mean and needn't be a level. Weight in a distant band can pull a mark far out, and the centre too.", "Densities of states are of both spins, and are converged to about 5%, except beside narrow peaks and in dips. Those at the Fermi level are averaged over about 0.1 eV, so beside a steep edge they take in its tail.", "These states are calculated without spin–orbit coupling, which would split Au 5d."], "caution": "Some of these results are doubtful; see the notes after them.", "structure": {"cell": {"a": 4.041, "c": 12.03}, "sites": [["Pd", "1a", 0, 0, 0], ["Cu", "2g", 0, 0, 0.3332], ["Au", "1c", 0.5, 0.5, 0], ["Au", "2e", 0, 0.5, 0.5], ["Au", "2h", 0.5, 0.5, 0.3354], ["Au", "4i", 0, 0.5, 0.171]], "relaxed_in": "r²SCAN", "starting_structure": "a calculated one from the Alexandria database"}, "values": {"filled_shells": {"Pd 4d": {"electrons_per_atom": 9.5, "centre_eV": -2.12, "lower_mark_eV": -5.0, "upper_mark_eV": -1.0}, "Cu 3d": {"electrons_per_atom": 9.8, "centre_eV": -2.25, "lower_mark_eV": -4.0, "upper_mark_eV": -1.6}, "Au 5d": {"electrons_per_atom": 9.8, "centre_eV": -4.43, "lower_mark_eV": -6.4, "upper_mark_eV": -2.1}}, "states_at_the_fermi_level_per_eV_per_atom": 0.25, "mean_states_per_eV_per_atom_in_ranges_from_the_fermi_level": {"−1.5 to 0 eV": 0.55, "−0.3 to 0 eV": 0.31, "0 to 0.3 eV": 0.26, "0 to 1.5 eV": 0.27}, "shares_at_the_fermi_level_percent": {"Au 5d": 25, "Pd 4d": 8, "Cu 3d": 5, "the rest": 62}, "states_at_the_fermi_level_per_eV_per_atom_of_its_element": {"Pd 4d": 0.25, "Cu 3d": 0.072, "Au 5d": 0.084}}, "ground_state": {"method": "r²SCAN", "program": "our DFT code", "energy_above_hull_meV_per_atom": 12, "magnetic_order": "none"}, "notes_on_the_results": {"notes": ["Within 1.5 eV of the Fermi level the density of states, per eV and atom and averaged over about 0.1 eV, is highest (1.20) at the lower end of that range. Within 1.5 eV of the Fermi level it is lowest (0.25) at the Fermi level.", "The rest of the states lies in shells that aren't named, such as most elements' outer s, or in no orbital, as between the atoms. At the Fermi level it is so large that the named shells are a poor description. Most metals' empty p shells aren't projected on, so their neighbours' counts and shares take in part of that weight."]}, "run_times": {"this_property": ["Our DFT code, r²SCAN single point with density of states (12 atoms, 243 k-points, 1,536-point k-mesh for the density of states): 25 s on 16 vCPUs (AMD EPYC)."]}}